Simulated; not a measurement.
{"material": "bilayer CrCl₃", "family": "bilayers of layered halides, oxides and other crystals", "design": {"layer": "CrCl3"}, "joint": "bilayer CrCl₃", "method": "Two layers in vacuum, at 0 K, with their atoms and lattice relaxed in r²SCAN+rVV10 (PAW, 500 eV, and 700 eV for the lattice). They are also pressed up to 1.2 Å closer and relaxed again, and the lower minimum is kept. Stiffnesses are those between the layers' centres of mass, with each plane of atoms free to move as a whole, and that for shear is the mean of two directions. The parted layers keep the joint's lattice. Where a crystal has two unlike gaps that alternate, only one is calculated. Band gaps are found on a k-mesh, where any spin–orbit shift is r²SCAN's, and any shift to HSE06 is interpolated from a mesh that may be coarser. Energies and forces have no spin–orbit coupling or dipole correction. No other stacking, magnetic order or charge-density wave is sought.", "check_against_measurements": {"summary": "The gap was compared with those of 43 bulk crystals (Crystallography Open Database), 36 of them with halogens outermost. On the 40 that gave a value it was 0.02 Å too wide on average, and 0.11 Å off in a change between two of them, against 1.0 Å for predicting none. Only three had gaps under 2 Å, which came out about 0.16 Å too narrow, and without them the error is 0.09 Å against 0.46. All but one had at most 8 atoms in a layer's cell, as only half of the list does. The comparison leaves out hydroxides, which are unchecked, and five layers with pnictogens outermost that had been compared earlier, one of which was 1.1 Å wider than its bulk crystal. The stiffnesses were compared with 13 crystals' each, nearly all from a bulk crystal's elastic constants or vibrations, which needn't be a bilayer's. A change in the shear stiffness was off by a factor of 2.3, against 2.7 for predicting none, and one in the normal stiffness by a factor of 2.6, which is no better than predicting none. Without that same pnictogen the factors are 1.5 and 1.9. The work of separation is unchecked.", "properties": {"gap between the layers": {"bar": "met", "least_change_taken_as_resolved": "0.35 Å"}}, "failed": {"normal stiffness": "an error in a change of 0.96 in the logarithm, against a bar of 0.25 and 0.88 for predicting no change"}}, "start": "The layers began as they lie in a library's structure of the crystal, in space group 148, which a learned potential had relaxed. Their gap began at 3.40 Å. Once relaxed, they were pressed 1.2 Å closer and relaxed again, which led to the same energy, within 0.002 J/m².", "spins": "The spins began parallel. In one layer as it began, they lower the cell's energy by 5.33 eV. The cell's moment is 12.00 μB.", "k_mesh": [11, 11], "values": {"normal_stiffness_GPa_per_nm": 48.0, "breathing_mode_per_cm": 39.8, "breathing_mode_share_of_rigid_motion": 1.0, "shear_stiffness_GPa_per_nm": 10.6, "shear_modes_per_cm": [18.7, 18.8], "gap_between_outermost_nuclei_angstrom": 3.102, "nearest_atoms": "Cl–Cl", "nearest_distance_angstrom": 3.65, "work_of_separation_J_per_m2": 0.197, "rigid_pull_angstrom_and_J_per_m2": [[-0.3595, 0.0492], [-0.1795, 0.0099], [0.0005, 0.0], [0.1805, 0.0066], [0.3605, 0.0214], [0.5405, 0.0396], [0.7205, 0.0581], [0.9005, 0.0756], [1.0805, 0.0913]], "one_layer_as_it_lies_in_the_joint": {"method": "HSE06 without spin–orbit coupling", "band_gap_eV": 4.1}, "bilayer": {"method": "HSE06 without spin–orbit coupling", "band_gap_eV": 4.0}}, "structure_before_relaxing": {"lattice_angstrom": [[6.0894, 0.0, 0.0], [-3.0447, 5.2735, 0.0], [0.0, 0.0, 25.92]], "symbols": ["Cr", "Cl", "Cl", "Cr", "Cl", "Cl", "Cl", "Cl", "Cr", "Cl", "Cl", "Cr", "Cl", "Cl", "Cl", "Cl"], "positions_angstrom": [[0.0, 0.0, 9.934], [4.143, 0.141, 11.26], [3.895, 3.517, 11.26], [3.045, 1.758, 9.937], [1.096, 1.615, 11.26], [4.991, 1.617, 8.611], [2.194, 3.514, 8.611], [1.949, 0.143, 8.611], [3.045, 1.758, 15.983], [1.098, 1.899, 17.309], [3.895, 0.002, 17.309], [0.0, 3.516, 15.986], [4.14, 3.373, 17.309], [1.946, 3.374, 14.66], [-0.851, 5.272, 14.66], [-1.096, 1.901, 14.66]], "layer": [0, 0, 0, 0, 0, 0, 0, 0, 1, 1, 1, 1, 1, 1, 1, 1]}, "structure": {"lattice_angstrom": [[5.9635, 0.0, 0.0], [-2.9817, 5.1645, 0.0], [0.0, 0.0, 22.68]], "symbols": ["Cr", "Cl", "Cl", "Cr", "Cl", "Cl", "Cl", "Cl", "Cr", "Cl", "Cl", "Cr", "Cl", "Cl", "Cl", "Cl"], "positions_angstrom": [[0.0, 0.0, 8.455], [4.037, 0.102, 9.789], [3.856, 3.445, 9.789], [2.982, 1.722, 8.458], [1.052, 1.617, 9.789], [4.906, 1.613, 7.12], [2.114, 3.442, 7.12], [1.926, 0.11, 7.12], [2.982, 1.722, 14.222], [1.058, 1.83, 15.559], [3.85, 0.001, 15.559], [0.0, 3.443, 14.225], [4.038, 3.333, 15.559], [1.926, 3.341, 12.891], [-0.875, 5.162, 12.891], [-1.052, 1.826, 12.891]], "layer": [0, 0, 0, 0, 0, 0, 0, 0, 1, 1, 1, 1, 1, 1, 1, 1]}, "run_times": ["r²SCAN+rVV10 single points, 2 runs (8 atoms): 7 to 10 s each on 16 vCPUs (AMD EPYC).", "r²SCAN+rVV10 relaxation of the lattice in the DFT code, 2 runs (16 atoms): 139 to 256 s each on 16 vCPUs (AMD EPYC).", "r²SCAN+rVV10 relaxation, 3 runs (8 to 16 atoms): 11 to 45 s each on 16 vCPUs (AMD EPYC).", "r²SCAN+rVV10 single points, 42 runs (16 atoms): 13 to 98 s each on 16 vCPUs (AMD EPYC, Intel Xeon).", "r²SCAN+rVV10 band edges, 4 runs (8 to 16 atoms): 12 to 42 s each on 16 vCPUs (AMD EPYC, Intel Xeon).", "HSE06 band edges, 2 runs (8 to 16 atoms): 429 to 1,003 s each on 16 vCPUs (AMD EPYC)."]}